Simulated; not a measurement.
{"formula": "SrTiSiO5", "space_group": "C2/c", "property": "point defect", "of": {"defect": "N on O's site", "site": ["O", "8f", 0.1892, 0.4262, 0.9047]}, "method": {"name": "HSE06 supercell at one k-point, with the atoms held where r²SCAN left them after a search in PBEsol, and corrected for its size", "program": "VASP 6.6.1, with our DFT code for the band gap and the permittivities, and pydefect 0.10.1 for the correction"}, "notes": ["The remaining notes are on the crystal's structure and ground state.", "In a wide-gap oxide of Ti, V, Nb, Ta, Mo or W, the gap in r²SCAN is typically 0 to 15% below the measured edge of absorption, by our tests."], "caution": "Some of these results are doubtful; see the notes after them.", "structure": {"cell": {"a": 6.701, "b": 8.917, "c": 7.115, "beta": 113.64}, "sites": [["Sr", "4e", 0, 0.3314, 0.25], ["Ti", "4a", 0, 0, 0], ["Si", "4e", 0, 0.6858, 0.25], ["O", "4e", 0, 0.0611, 0.25], ["O", "8f", 0.0929, 0.2091, 0.6133], ["O", "8f", 0.1892, 0.4262, 0.9047]], "relaxed_in": "r²SCAN", "starting_structure": "a calculated one from the Alexandria database"}, "values": {"host_band_gap_eV": 4.52, "stable_charges": [3, 2, 1, -1], "further_charges_may_be_stable": true, "transition_levels": [{"charges": "+3/+2", "above_valence_band_eV": 1.36, "below_conduction_band_eV": 3.17}, {"charges": "+2/+1", "above_valence_band_eV": 2.3, "below_conduction_band_eV": 2.22}, {"charges": "+1/-1", "above_valence_band_eV": 2.33, "below_conduction_band_eV": 2.19}]}, "ground_state": {"method": "r²SCAN", "program": "our DFT code", "energy_above_hull_meV_per_atom": 4, "magnetic_order": "none"}, "notes_on_the_results": {"notes": ["Charges from +3 to −1 were calculated, in a supercell of 80 atoms whose images lie 10.0 Å apart. There, at one mean-value k-point, away from Γ, VASP relaxed 17 defect structures with PBEsol, and then, with r²SCAN, the best at each charge that the defect held. A relaxation stops, often at its first step in the second functional, once it is predicted to gain under 4 meV more in the first or 8 meV in the second, and that gain is counted. One that runs out of steps may have up to 50 meV left. The size correction (after Kumagai and Oba) uses a static permittivity of 15 to over 200 by axis. Of three sites it is on the one that is lowest at a charge of −1, by 0.01 and 0.33 eV in PBEsol. Its other charges were started only there, and on another site its levels may differ.", "VASP then ran HSE06 on five of the defect's structures and on the perfect cell, with the atoms held. Those are the states that were stable in r²SCAN or might become so, and the hybrid hasn't tested any other charge. The valence-band top is the perfect cell's highest level, moved by r²SCAN's step from its k-point to the true top, and the gap of 4.5 eV is HSE06's by our DFT code.", "As the Fermi level rises through the gap, the defect's charge goes from +3 to +2, then +1, then −1. (+3/+2) lies 1.36 eV above the valence-band top and 3.17 eV below the conduction-band bottom. (+2/+1) lies 2.30 eV above the valence-band top and 2.22 eV below the conduction-band bottom. (+1/−1) lies 2.33 eV above the valence-band top and 2.19 eV below the conduction-band bottom. It takes more than one electron at once (negative U), and there the charge 0 lies 0.23 eV higher.", "Counting from the valence-band top, the study from r²SCAN's energies, in the same gap, has (+3/+2) at 1.03 eV; (+2/−1) at 2.19 eV.", "At a charge of −1, it has 1 Si at 1.69 Å, 1 Ti at 1.83 Å and 1 Sr at 2.56 Å, where O had 1 Si at 1.64 Å, 1 Ti at 2.02 Å and 1 Sr at 2.52 Å. At a charge of +1, it has 1 O at 1.48 Å, 1 Si at 1.77 Å and 1 Ti at 1.97 Å, where O had 1 Si at 1.64 Å and 1 Ti at 2.02 Å, and lies 0.7 Å off the site. At a charge of +2, with one unpaired electron and 88% of the atoms' spin on one N and one O, it has 1 O at 1.36 Å, 1 Si at 1.83 Å and 1 Ti at 2.11 Å, where O had 1 Si at 1.64 Å and 1 Ti at 2.02 Å, and lies 0.6 Å off the site, and one O atom has moved 0.9 Å towards the defect's site. At a charge of +3, it has 2 O at 1.44 to 1.48 Å, 1 Si at 1.79 Å and 1 Ti at 2.13 Å, where O had 1 Si at 1.64 Å and 1 Ti at 2.02 Å, and lies 0.7 Å off the site, and one O atom has moved 1.3 Å towards the defect's site.", "No charge more positive than +3 was calculated, though it may reach one, so a level may be missing. Only the nearest neighbours are listed, so longer bonds may be left out.", "In the study in r²SCAN, the last hole at a charge of +3 is bound hardly more deeply, if at all, than one that traps itself in the perfect crystal, which gains 0.89 eV with its self-interaction avoided. So it may belong or pass to the host, and that charge may not be stable. In such a compound of Ti, HSE06's gap may be too wide as well as too narrow, and the levels' depths err with it."], "on_the_method": {"known_error": "Only two deep acceptors' levels were checked, which were 0.06 and 0.13 eV deeper than measured."}}, "run_times": {"this_property": ["Our DFT code, r²SCAN single point (16 atoms, 48 k-points): 9 s on 4 vCPUs (AMD EPYC).", "Our DFT code, HSE06 single point with band energies (16 atoms, 30 k-points, bands at 5 k-points): 71 s on 16 vCPUs (AMD EPYC).", "Our DFT code, r²SCAN single point with band energies (16 atoms, 120 k-points, bands at 4 k-points): 14 s on 4 vCPUs (AMD EPYC).", "Our DFT code, r²SCAN DFPT Γ-point phonons, permittivity and Born charges with their ground state (16 atoms, 48 k-points, further k-points of its own for the field's response): 31 s on 16 vCPUs (AMD EPYC).", "Our DFT code, r²SCAN DFPT Γ-point phonons with their ground state (16 atoms, 192 k-points): 63 s on 16 vCPUs (AMD EPYC).", "pydefect, finite-size charge corrections, 22 runs: 2 to 4 s each on 4 vCPUs (Intel Xeon), summing to 62 s.", "Its runs, timed or not, include those on the perfect crystal, and the semilocal search for the defect's structures."]}}